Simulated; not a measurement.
{"formula": "BaMg5Al2", "space_group": "Immm", "property": "Bader charges", "method": {"name": "r²SCAN, with Bader's analysis of the density", "program": "our DFT code", "known_error": "In our tests on over 100 crystals, our DFT code's and VASP's mean charges of an element differed by 0.01 e in the median, and by about 0.3 e at most, in perchlorates, where our DFT code's match a calculation with all the electrons."}, "notes": ["Sites are numbered by element in the order of the structure's list, and are given only where an element's atoms differ by 0.05 e or more.", "A Bader charge is not an oxidation state: in a salt it's usually smaller, and in an alloy it also counts how the atoms share the space.", "Our own script averages the atoms' charges, and gives any maximum of the density on a bond between two like atoms of a non-metal or metalloid to those atoms.", "Electrons between the atoms, as in an electride, count as an atom's unless the density has a maximum there."], "structure": {"cell": {"a": 4.575, "b": 8.332, "c": 11.02}, "sites": [["Ba", "2a", 0, 0, 0], ["Mg", "2d", 0.5, 0, 0.5], ["Mg", "8l", 0, 0.1812, 0.3444], ["Al", "4j", 0.5, 0, 0.2479]], "relaxed_in": "r²SCAN", "starting_structure": "a calculated one from the Alexandria database"}, "values": {"mean_charges_e": {"Ba": 1.16, "Mg": 1.06, "Al": -3.23}, "charges_of_unlike_sites_e": {"Mg1": 1.1, "Mg2": 1.05}, "mean_basin_volumes_Å3": {"Ba": 31.4, "Mg": 13.4, "Al": 55.7}}, "ground_state": {"method": "r²SCAN", "program": "our DFT code", "energy_above_hull_meV_per_atom": 23, "magnetic_order": "none"}, "run_times": {"this_property": ["Our DFT code, r²SCAN single point with Bader charges (8 atoms, 432 k-points): 22 s on 4 vCPUs (AMD EPYC)."]}}